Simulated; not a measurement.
{"reaction": "Ga(OMe) → Ga + OMe", "what": "Loss of OMe from methoxogallium as a radical, in the gas", "ligands": {"OMe": "methoxo"}, "about": "Each species is calculated as one uncharged molecule in vacuum, in its lowest form found, whatever its form in a real solid, liquid or vapour. Molecules are chosen to fill series, and some have never been made.", "series": ["Loss of OMe from M(OMe) as a radical, in the gas", "Loss of X from GaX as a radical, in the gas"], "method": {"program": "The DFT code, in Gaussian basis sets, with all electrons and scalar relativity (X2C).", "structures": "Shapes, conformers and spins were searched with the learned potential OrbMol-v2. The lowest few of each spin were then relaxed in PBE0-D3(BJ), which also gave the harmonic vibrations. That used x2c-TZVPPall on C and H, and the energies' basis on other atoms.", "energies": "Single points on those structures, each with a search for lower electronic states, in x2c-TZVPPall (quadruple zeta from K on) with added diffuse functions, and with no counterpoise correction. Open shells are unrestricted, and so is a singlet where that lowers it. Each species has the spin that is lowest in ωB97M-V, which is the main method. ωB97M(2) is a double hybrid.", "CCSD(T)": "On restricted Hartree–Fock orbitals, in x2c-TZVPPall, plus MP2's change on going to x2c-QZVPPall with added diffuse functions. Hf to Hg instead have cc-pwCVTZ-PP and cc-pwCVQZ-PP, with core potentials. The valence is correlated, with any shells just under it, and the rest is frozen. It isn't extrapolated to a complete basis.", "thermal_terms": "An ideal gas at 1 bar, of rigid rotors with PBE0-D3(BJ)'s unscaled harmonic vibrations. The entropy of modes under about 100 cm⁻¹ is damped by Grimme's formula. Only one conformer counts, so entropies and free energies of floppy molecules are rough. All the methods share these terms, and the spin–orbit shift.", "charges_and_bond_orders": "Intrinsic charges and spin populations come from the DFT code's own form of intrinsic atomic orbitals, and bond orders are Wiberg–Mayer indices in similar orbitals.", "spin_orbit_coupling": "Only degenerate radicals' first-order lowering is counted, from their PBE0 orbitals, or for a free atom from the DFT code's built-in PBE atom."}, "check_against_measurements": "This reaction counts as unchecked, as the check had too few cases like it. On 36 measured main-group bond enthalpies (nearly all to H, halogens or alkyls, and none of them to Ga or In), ωB97M-V is off by a mean of 10 kJ/mol (3.1%), and passes the marks that were set beforehand.", "check_of_the_search": "Of 139 random reactions that were searched again, with 2.5 times the effort and other random starts, 0 of 263 species and 2 of 32 saddles came out over 4 kJ/mol lower. The largest fall in a barrier was 41 kJ/mol (13%). The reaction enthalpies moved by a mean of 0.1 kJ/mol (0.04%). That leaves out 1 whose repeat hadn't ended.", "products_less_reactants": {"enthalpy_at_298_K_kJ_per_mol": {"ωB97M-V": 388.8, "PBE0-D3(BJ)": 376.8, "r²SCAN-D4": 382.0, "ωB97M(2)": 400.2, "CCSD(T)": 398.1}, "agreement": "The 5 values agree on its sign. They span 23 kJ/mol, or 6% of ωB97M-V's.", "its_parts_kJ_per_mol": {"ωB97M-V electronic energy": 404.7, "spin–orbit shift": -7.9, "PBE0-D3(BJ) zero-point energy": -10.4, "heating to 298 K": 2.4}, "PBE0-D3(BJ)_entropy_at_298_K_J_per_mol_K": 105, "ωB97M-V_Gibbs_energy_at_1_bar_kJ_per_mol": {"298 K": 357, "500 K": 334, "700 K": 309}, "D3(BJ)_dispersion's_part_of_PBE0's_value_kJ_per_mol": 4.5}, "the_broken_bond_in_PBE0-D3(BJ)": {"ligand": "OMe", "distances_Å": {"Ga–O": 1.787}, "bond_order": 1.01, "relaxed_force_constant_N_per_m": 275, "ligand's_intrinsic_charge_e": -0.44, "ligand's_Bader_charge_e": -0.69, "electronic_energy_to_part_the_unrelaxed_fragments_kJ_per_mol": 396, "their_relaxation_afterwards_kJ_per_mol": {"the rest": 0, "the ligand": -5}}, "ceilings_on_the_rate": {"method": "A rough ceiling, as no path was searched: the equilibrium constant, times the rate at which the two products would rejoin if every collision of hard spheres 5 Å across did so, and at most kT/h. A barrier to rejoining, a change of spin or the need to line up makes the real rate lower, perhaps by powers of ten. It's the forward rate alone, in the high-pressure limit, so a small molecule at a reactor's pressure can be far slower, and a surface far faster. The rates aren't checked against measurements, and an error of 10 kJ/mol changes one 8-fold at 300 °C. The methods share their entropies, whose error can be tenfold too, and isn't in the spread.", "200 °C": {"log10_of_the_rate_per_s": {"ωB97M-V": -27.3, "PBE0-D3(BJ)": -26.0, "r²SCAN-D4": -26.5, "ωB97M(2)": -28.6, "CCSD(T)": -28.3}, "spread_across_methods_in_powers_of_ten": 2.6, "in_ωB97M-V": {"set_by": "the products' parting", "ΔH_kJ_per_mol": 390, "log10_of_the_prefactor_of_exp(−ΔH/RT)_per_s": 15.8}}, "300 °C": {"log10_of_the_rate_per_s": {"ωB97M-V": -19.7, "PBE0-D3(BJ)": -18.6, "r²SCAN-D4": -19.1, "ωB97M(2)": -20.8, "CCSD(T)": -20.6}, "spread_across_methods_in_powers_of_ten": 2.1, "in_ωB97M-V": {"set_by": "the products' parting", "ΔH_kJ_per_mol": 391, "log10_of_the_prefactor_of_exp(−ΔH/RT)_per_s": 15.9}}, "400 °C": {"log10_of_the_rate_per_s": {"ωB97M-V": -14.4, "PBE0-D3(BJ)": -13.5, "r²SCAN-D4": -13.9, "ωB97M(2)": -15.3, "CCSD(T)": -15.1}, "spread_across_methods_in_powers_of_ten": 1.8, "in_ωB97M-V": {"set_by": "the products' parting", "ΔH_kJ_per_mol": 392, "log10_of_the_prefactor_of_exp(−ΔH/RT)_per_s": 16.0}}}, "species": [{"species": "Ga(OMe)", "name": "methoxogallium", "formula": "CH3GaO", "spin": "singlet", "spins_tried": ["singlet", "triplet"], "starts_relaxed": {"by the learned potential": 30, "by DFT, until clearly higher": 6}, "in_PBE0-D3(BJ)": {"bonds_to_the_centre": [{"ligand": "OMe", "count": 1, "distances_Å": {"Ga–O": 1.787}, "bond_order": 1.01, "relaxed_force_constant_N_per_m": 275, "ligand's_intrinsic_charge_e": -0.44}], "centre's_charge_e": {"intrinsic": 0.44, "Bader": 0.69}, "dipole_moment_D": 0.71, "highest_filled_level_eV": -7.15, "orbital_gap_eV": 6.11, "zero_point_energy_kJ_per_mol": 105.9, "entropy_at_298_K_J_per_mol_K": 297, "strongest_harmonic_infrared_bands_[cm⁻¹,km/mol]": [[505, 82], [1168, 125], [1187, 250], [2997, 123], [3059, 96]], "atoms_Å": "Ga 0.000 0.000 0.000; C 1.292 -0.235 -2.811; O 0.665 -0.470 -1.590; H 1.567 0.819 -2.936; H 2.206 -0.832 -2.896; H 0.634 -0.511 -3.642"}}, {"species": "Ga", "name": "gallium atom", "formula": "Ga", "spin": "doublet", "⟨S²⟩_in_ωB97M-V": 0.753, "spins_tried": ["doublet", "quartet"], "in_PBE0-D3(BJ)": {"centre's_intrinsic_spin_population": 1.0, "dipole_moment_D": 0.0, "highest_filled_level_eV": -3.76, "orbital_gap_eV": 1.87, "zero_point_energy_kJ_per_mol": 0.0, "entropy_at_298_K_J_per_mol_K": 169, "atoms_Å": "Ga 0.000 0.000 0.000"}}, {"species": "OMe", "name": "methoxyl radical", "formula": "CH3O", "smiles": "C[O]", "spin": "doublet", "⟨S²⟩_in_ωB97M-V": 0.754}], "run_times": ["search over shapes, conformers and spins, with the learned potential OrbMol-v2, 2 runs (5 to 6 atoms): 16 to 35 s each on 4 vCPUs (AMD EPYC).", "PBE0-D3(BJ) relaxations and vibrations, in the DFT code, 3 runs (1 to 6 atoms): 8 to 165 s each on 4 vCPUs (AMD EPYC).", "single points in four functionals, with PBE0's charges and bond orders, in the DFT code, 3 runs (1 to 6 atoms): 12 to 33 s each on 4 vCPUs (AMD EPYC).", "CCSD(T) in a triple-zeta basis, and MP2 in a quadruple-zeta one, in the DFT code (6 atoms): 14 s on 8 vCPUs (AMD EPYC).", "CCSD(T) in a triple-zeta basis, and MP2 in a quadruple-zeta one, in the DFT code, 2 runs (1 to 5 atoms): 7 to 16 s each on 4 vCPUs (AMD EPYC).", "PBE0-D3(BJ) single points of the two unrelaxed fragments, in the DFT code (1 atoms): 10 s on 4 vCPUs (AMD EPYC)."]}